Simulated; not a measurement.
{"formula": "BaGe2F6", "space_group": "C2/c", "property": "effective masses", "method": {"name": "r²SCAN without spin–orbit coupling or phonons, as the bare bands' conductivity masses, averaged over each edge's carriers at 300 K", "program": "The DFT code and BoltzTraP2 26.3.1"}, "notes": ["A carrier's mass is the harmonic mean over directions.", "The distance to the next band is the least at one k-point, among the states within 0.1 eV of the edge.", "The remaining notes are on the crystal's structure and ground state.", "The gap of a halide in r²SCAN is typically 25 to 35% too narrow, by our tests."], "caution": "Some of these results are doubtful; see the notes after them.", "values": {"electron_mass_mₑ": 3.2, "electron_masses_by_direction_mₑ": {"at 2° from the normal to the ab plane": 1.9, "along b": 4.6, "at 2° from a": 5.2}, "electron_density_of_states_mass_mₑ": 3.6, "effective_density_of_conduction_states_at_300_K_per_cm3": 1.7e+20, "conduction_bottom_at": "Γ", "distance_to_the_next_conduction_band_eV": 0.3, "hole_mass_mₑ": 3.5, "hole_masses_by_direction_mₑ": {"at 9° from the normal to the bc plane": 2.0, "along b": 4.0, "at 9° from c": 9.5}, "hole_density_of_states_mass_mₑ": 4.1, "effective_density_of_valence_states_at_300_K_per_cm3": 2.1e+20, "valence_top_at": "Γ", "distance_to_the_next_valence_band_eV": 0.13}, "structure": {"cell": {"a": 11.39, "b": 9.352, "c": 7.4, "beta": 130.69}, "sites": [["Ba", "4e", 0, 0.1603, 0.25], ["Ge", "8f", 0.1733, 0.4115, 0.8318], ["F", "8f", 0.1209, 0.0748, 0.0394], ["F", "8f", 0.1893, 0.3947, 0.4345], ["F", "8f", 0.2439, 0.3528, 0.1241]], "relaxed_in": "r²SCAN", "starting_structure": "a calculated one from the Alexandria database"}, "ground_state": {"method": "r²SCAN", "program": "dft", "energy_above_hull_meV_per_atom": 103, "magnetic_order": "none"}, "notes_on_the_results": {"notes": ["The remaining notes are on the crystal's structure and ground state.", "Another structure of this formula, one from Alexandria in space group C2/c too but with its atoms arranged differently, lies 42 meV per atom below the crystal."], "on_the_method": {"known_error": "We have no test on bands as narrow as its electrons' and holes', whose masses depend strongly on the functional, and whose real carriers often hop as small polarons."}}, "run_times": {"this_property": ["r²SCAN single point with band energies, 5 runs (18 atoms, 3×3×3 k-mesh): from 11 s (bands at 57 k-points) to 21 s (bands at 320 k-points) on 16 vCPUs (AMD EPYC), summing to 73 s.", "BoltzTraP2, band interpolation and Boltzmann transport (18 atoms, 4 bands, 453 irreducible k-points): 6 s on 4 vCPUs (AMD EPYC).", "Together these used 20 vCPU-minutes."]}}